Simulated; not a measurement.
{"formula": "Y2Zn3Al", "space_group": "Imm2", "property": "relaxed structure and formation energy", "method": {"name": "r²SCAN", "program": "dft", "known_error": "On alloys and other crystals with few anions or none in our tests, it missed measured formation enthalpies by 0.05 eV per atom and volumes by 1.5% on average. Its competing phases and elements may have used any of our builds. Put on one zero, their energies agreed within 0.13 meV per atom in nine of ten, but about one magnetic run in fifty ended in another state."}, "notes": ["A learned potential took the relaxation's first steps, and DFT finished it. No distortion of lower symmetry was looked for, except any that an order of spins or orbitals brings, so the crystal may be unstable against one.", "The hull is built from a list of measured and predicted phases of these elements, in the same method. Most of those were relaxed by a learned potential and then loosely by DFT, which in a few left the potential's cell as it was.", "In our tests the cohesive energies of 22 transition metals missed by 0.4 eV per atom on average, and a compound carries its elements' errors in proportion.", "The states at the Fermi level are averaged over about 0.1 eV.", "A label such as Y1 counts that element's sites, in the structure's order.", "The formation energy is relative to hcp Y (ferromagnetic in r²SCAN, unlike the real metal; the moments lower that metal by about 40 meV per Y atom), hcp Zn and fcc Al."], "values": {"formation_energy_eV_per_atom": -0.411, "energy_above_hull_meV_per_atom": 77, "cohesive_energy_eV_per_atom": 3.12, "band_gap_eV": 0.0, "states_at_fermi_level_per_eV_per_atom": 0.71, "unenhanced_sommerfeld_coefficient_mJ_per_K2_per_mol_of_atoms": 1.68, "density_g_per_cm3": 5.29, "volume_Å3_per_atom": 20.97, "magnetic_order": "none", "dimensions_of_bonding": 3, "is_polar": true, "nearest_neighbours_Å": {"Zn–Zn": 2.4, "Zn–Al": 2.47, "Y–Zn": 3.1}, "neighbours": {"Y1": "10 Zn (4 at 3.10, 4 at 3.17 and 2 at 3.33 Å) and 2 Al at 3.20 Å", "Y2": "8 Zn (4 at 3.11, 2 at 3.22 and 2 at 3.36 Å) and 4 Al at 3.18 Å", "Zn1": "3 Zn (2 at 2.40 and 1 at 2.45 Å) and 6 Y (4 at 3.10 and 2 at 3.36 Å)", "Zn2": "1 Zn at 2.45 Å, 2 Al at 2.47 Å and 6 Y (4 at 3.17 and 2 at 3.22 Å)", "Zn3": "2 Zn at 2.40 Å, 1 Al at 2.50 Å and 6 Y (4 at 3.11 and 2 at 3.33 Å)", "Al": "3 Zn (2 at 2.47 and 1 at 2.50 Å) and 6 Y (4 at 3.18 and 2 at 3.20 Å)"}, "shortest_distances_of_other_pairs_Å": {"Y–Y": 3.86, "Al–Al": 3.86}, "lowest_mixture_of_other_formulas": [{"formula": "YZn2", "space_group": "Imma", "share_of_atoms": 0.5, "formation_energy_eV_per_atom": -0.453, "structure_is_by_analogy": true}, {"formula": "YZnAl", "space_group": "Pnma", "share_of_atoms": 0.5, "formation_energy_eV_per_atom": -0.52, "structure_is_by_analogy": true}], "energy_above_that_mixture_meV_per_atom": 76}, "structure": {"cell": {"a": 3.86, "b": 4.281, "c": 15.223}, "sites": [["Y", "2a", 0, 0, 0], ["Y", "2b", 0, 0.5, 0.2558], ["Zn", "2a", 0, 0, 0.4255], ["Zn", "2a", 0, 0, 0.5866], ["Zn", "2b", 0, 0.5, 0.8322], ["Al", "2b", 0, 0.5, 0.6679]], "relaxed_in": "r²SCAN", "before_relaxation": {"source": "a calculated one from the Alexandria database", "space_group": "Imm2", "cell": {"a": 3.794, "b": 4.339, "c": 15.526}, "sites": [["Y", "2a", 0, 0, 0], ["Y", "2b", 0, 0.5, 0.2547], ["Zn", "2a", 0, 0, 0.4272], ["Zn", "2a", 0, 0, 0.5873], ["Zn", "2b", 0, 0.5, 0.8294], ["Al", "2b", 0, 0.5, 0.6668]]}}, "notes_on_the_results": {"notes": ["The crystal lies 77 meV per atom above another structure of this formula, one built by analogy with a form of Ca₂Zn₃Ga, in space group Cm. That structure has a formation energy of −0.487 eV per atom and 20.0 Å³ per atom, and is listed with 6 atoms in its primitive cell. On its own mesh of k-points, that structure's gap is zero in r²SCAN.", "No lower state came from starting with parallel or opposed spins."]}, "run_times": {"relaxation_and_ground_state": ["The learned potential PET-MAD, first guess at the structure, which DFT may not use (6 atoms): 12 s on 4 vCPUs (AMD EPYC).", "r²SCAN single point, 8 runs (6 atoms): from 11 s (243 k-points, light settings) to 32 s (720 k-points) on 4 vCPUs (Intel Xeon), summing to 2.6 min.", "r²SCAN single point, 4 runs (12 atoms, 144 k-points, spin-polarised, light settings): 11 to 25 s each on 16 vCPUs (Intel Xeon), summing to 61 s.", "r²SCAN relaxation (6 atoms, 320 k-points, 5 steps): 27 s on 4 vCPUs (Intel Xeon).", "r²SCAN relaxation (6 atoms, 720 k-points, 5 steps): 21 s on 16 vCPUs (Intel Xeon).", "r²SCAN single point with band energies (6 atoms, 384 k-points, bands at 296 k-points): 16 s on 16 vCPUs (Intel Xeon).", "Together these used 39 vCPU-minutes."]}}